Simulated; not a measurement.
{"formula": "ScMg2Zn9", "space_group": "R-3m", "property": "relaxed structure and formation energy", "method": {"name": "r²SCAN", "program": "dft", "known_error": "On alloys and other crystals with few anions or none in our tests, it missed measured formation enthalpies by 0.05 eV per atom and volumes by 1.5% on average. Its competing phases and elements may have used any of our builds. Put on one zero, their energies agreed within 0.13 meV per atom in nine of ten, but about one magnetic run in fifty ended in another state."}, "notes": ["A learned potential took the relaxation's first steps, and DFT finished it. No distortion of lower symmetry was looked for, except any that an order of spins or orbitals brings, so the crystal may be unstable against one.", "The hull is built from a list of measured and predicted phases of these elements, in the same method. Most of those were relaxed by a learned potential and then loosely by DFT, which in a few left the potential's cell as it was.", "In our tests the cohesive energies of 22 transition metals missed by 0.4 eV per atom on average, and a compound carries its elements' errors in proportion.", "The states at the Fermi level are averaged over about 0.1 eV.", "A label such as Zn1 counts that element's sites, in the structure's order.", "The formation energy is relative to hcp Sc (ferromagnetic in r²SCAN, unlike the real metal; the moments lower that metal by about 40 meV per Sc atom), hcp Mg and hcp Zn.", "Our list of phases has no other structure of this formula, so none was compared."], "values": {"formation_energy_eV_per_atom": -0.207, "energy_above_hull_meV_per_atom": 15, "cohesive_energy_eV_per_atom": 1.93, "band_gap_eV": 0.0, "states_at_fermi_level_per_eV_per_atom": 0.36, "unenhanced_sommerfeld_coefficient_mJ_per_K2_per_mol_of_atoms": 0.84, "density_g_per_cm3": 5.99, "volume_Å3_per_atom": 15.76, "magnetic_order": "none", "dimensions_of_bonding": 3, "is_polar": false, "nearest_neighbours_Å": {"Zn–Zn": 2.54, "Mg–Zn": 2.93, "Sc–Zn": 2.96}, "neighbours": {"Sc": "18 Zn (6 at 2.96 and 12 at 3.31 Å) and 2 Mg at 3.50 Å", "Mg": "12 Zn (6 at 2.93, 3 at 3.03 and 3 at 3.07 Å), 3 Mg at 3.23 Å and 1 Sc at 3.50 Å", "Zn1": "6 Zn at 2.54 Å and 6 Mg at 3.03 Å [icosahedron]", "Zn2": "9 Zn (3 at 2.55, 3 at 2.57 and 3 at 2.96 Å) and 3 Sc at 2.96 Å", "Zn3": "7 Zn at 2.54 to 2.60 Å, 3 Mg (2 at 2.93 and 1 at 3.07 Å) and 2 Sc at 3.31 Å [icosahedron]"}, "lowest_mixture_of_other_formulas": [{"formula": "MgZn2", "space_group": "P6_3/mmc", "share_of_atoms": 0.5, "formation_energy_eV_per_atom": -0.165, "structure_is_from": "the Materials Project"}, {"formula": "Sc3Zn17", "space_group": "Im-3", "share_of_atoms": 0.417, "formation_energy_eV_per_atom": -0.263, "structure_is_from": "the Materials Project"}, {"formula": "ScZn3", "space_group": "Pnma", "share_of_atoms": 0.083, "formation_energy_eV_per_atom": -0.359, "structure_is_by_analogy": true}], "energy_above_that_mixture_meV_per_atom": 15}, "structure": {"cell": {"a": 5.134, "c": 24.863}, "sites": [["Sc", "3a", 0, 0, 0], ["Mg", "6c", 0, 0, 0.1409], ["Zn", "3b", 0, 0, 0.5], ["Zn", "6c", 0, 0, 0.3333], ["Zn", "18h", 0.1647, 0.8353, 0.2493]], "relaxed_in": "r²SCAN", "before_relaxation": {"source": "a calculated one from the Alexandria database", "space_group": "R-3m", "cell": {"a": 5.207, "c": 25.136}, "sites": [["Sc", "3a", 0, 0, 0], ["Mg", "6c", 0, 0, 0.1403], ["Zn", "3b", 0, 0, 0.5], ["Zn", "6c", 0, 0, 0.3335], ["Zn", "18h", 0.1644, 0.8356, 0.249]]}}, "notes_on_the_results": {"notes": ["No lower state came from starting with parallel or opposed spins."]}, "run_times": {"relaxation_and_ground_state": ["The learned potential PET-MAD, first guess at the structure, which DFT may not use (12 atoms): 12 s on 4 vCPUs (AMD EPYC).", "r²SCAN single point, 7 runs (12 atoms): from 12 s (256 k-points, light settings) to 23 s (500 k-points) on 4 vCPUs (AMD EPYC), summing to 1.9 min.", "r²SCAN single point, 3 runs (24 atoms, spin-polarised, light settings): from 6 s (98 k-points) to 16 s (128 k-points) on 16 vCPUs, summing to 38 s.", "r²SCAN relaxation, 2 runs (12 atoms): 9 s (242 k-points, 5 steps) and 11 s (500 k-points, 4 steps) on 16 vCPUs (AMD EPYC).", "r²SCAN single point with band energies (12 atoms, 256 k-points, bands at 150 k-points): 12 s on 16 vCPUs (AMD EPYC).", "Together these used 27 vCPU-minutes."]}}